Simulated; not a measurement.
{"step": "SiIN(CH3)2* → N(CH3)2* + SiI*", "face": "Mo₅Si₃(110)", "about": "Part of a network of reactions for the thermal atomic layer deposition of Mo5Si3 on itself. The slab was cut from the crystal at rev-vdW-DF2's lattice (a = 9.661, c = 4.905 Å), and is 6.8 Å thick, with its lowest 39% of atoms held and Si outermost. In rev-vdW-DF2 it had the lowest surface energy of 18 endings of 3 low-index faces that aren't polar, each in its smallest cell, at chemical potentials midway between those of the film's equilibria with its two neighbouring solids. In rev-vdW-DF2's tests of this slab with Cl, CO and an adatom, a finer k-mesh than the energies' moved an energy of adsorption by up to 0.01 eV (0.7%), a wider cell (where the site was the same) by 0.010 eV (0.5%), and more held layers by 0.11 eV (5.8%), where the percentages are of those energies' mean size.", "method": "Plane-wave PAW DFT in our DFT code. rev-vdW-DF2 made the structures and vibrations, from starts that learned potentials proposed, and r²SCAN+rVV10, optB88-vdW and RPBE are single points on those structures. optB88-vdW is close kin to rev-vdW-DF2, so their agreement shows little, and RPBE has no dispersion, so it binds large fragments too weakly. A star marks what is adsorbed. Each fragment is alone in its cell on a clean face, where a film that grows is crowded and rough. Energies are electronic, with no zero-point energy unless they say so. The slab is Mo30Si24, with its lowest 21 atoms held, in a cell of 1.01 nm² by 25 Å, with a dipole correction. Its k-mesh is 2×2 shifted for structures and 3×3 for energies, which are extrapolated from a Gaussian smearing of 0.2 eV. Each energy had a search for lower electronic states. rev-vdW-DF2's also tested for a magnet, and the other methods have spin only where it found one. Wavenumbers are with the slab held still, so by the reduced mass the stretch of a bond to one of its atoms is too low, by up to about half where that atom is much the lighter. Reactants and products are each at their lowest found, and apart, from runs that aren't among those timed here. Atoms count as bonded within 1.22 times the sum of their covalent radii plus 0.1 Å, and hollows of different stacking aren't told apart.", "search": "The learned potential PET-MAD began 18 scans and 40 guesses with the bonds half made, and refined the lowest, which it also tried at 24 other places. Another learned potential climbed from 32 copies of the lowest tops. DFT tried 4 of the lowest paths, and a lower one may exist. Moves between sites and conformers are taken to be faster than the step. One calculator jumped between all these structures, which is the likely cause of any warning on its trajectory's energy.", "known_errors": ["Against 15 barriers of small molecules on Ru, Rh, Ir and NiAl, derived from measurements (three are those of functionals that match molecular beams, one of them RPBE), the mean absolute error was 0.41 eV (46% of the mean size) in rev-vdW-DF2, 0.50 (55%) in r²SCAN+rVV10, 0.35 (39%) in optB88-vdW and 0.16 (18%) in RPBE. On average rev-vdW-DF2 put the 7 from the gas 0.56 eV (77%) too low, the 5 splittings on the surface 0.29 eV (31%) too low and the 3 recombinations 0.28 eV (22%) too high. In rev-vdW-DF2, 29 differences between them of over 0.2 eV (0.87 on average) were 58% off, and 86% had the right sign. So rev-vdW-DF2 missed our pass mark (0.2 eV and 25%, with differences under 50% off and 85% right in sign). RPBE met it. Trends between faces are barely tested. No measured case had a halogen, a precursor or a large ligand, or was on Mo or a silicide.", "A random 162 steps were searched again on PET-MAD alone, about three times as hard and from another seed. In rev-vdW-DF2 its top was over 0.1 eV lower (about 14% of a typical barrier) in 24, and that much higher in 11. Only 10 of the lower ones were converged saddles that lead to the products, and those were at most 0.5 eV lower.", "As a test of the program alone, VASP made r²SCAN+rVV10 single points on the same structures for 1099 steps of smaller fragments without spin. Its barriers differed from our DFT code's by a mean 0.004 eV (0.6% of their mean size), and by at most 0.03."], "outcome": "The top is a saddle that was converged on DFT's forces, with a negative curvature along its mode. DFT relaxations from its two sides gave the structures before and after it. Those could stop at 0.05 eV/Å, so either may be a shelf and no true minimum.", "top_above_the_reactants_eV": {"rev-vdW-DF2": 0.9, "r²SCAN+rVV10": 0.98, "optB88-vdW": 0.93, "RPBE": 0.95, "range": "0.08 eV, 9% of their mean size (0.08 eV without RPBE)"}, "reaction_energy_eV": {"rev-vdW-DF2": -0.37, "r²SCAN+rVV10": -0.41, "optB88-vdW": -0.33, "RPBE": -0.24, "range": "0.17 eV, 50% of their mean size (0.08 eV without RPBE)", "signs": "agree"}, "rates": {"about": "By transition-state theory, at kT/h over the highest in free energy of the top and the two sides, with no tunnelling, diffusion or count of equivalent paths. Where two fragments meet, a constant is per site, and is to be multiplied by both coverages. The adsorbate's atoms vibrate harmonically on a rigid slab, with imaginary modes and those under 50 cm⁻¹ raised to that, which understates the entropy of what is loosely bound.", "°C": [200, 300, 400], "forward": {"rev-vdW-DF2_zero_point_change_to_the_top_eV": -0.01, "rev-vdW-DF2_prefactor_over_the_top_at_300_°C_per_s": "7.1e+11", "log10_rate_constant_per_s": {"rev-vdW-DF2": [2.3, 4.0, 5.2], "r²SCAN+rVV10": [1.4, 3.3, 4.5], "optB88-vdW": [2.0, 3.7, 4.9], "RPBE": [1.8, 3.6, 4.8], "range": [0.9, 0.7, 0.7], "range_without_RPBE": [0.9, 0.7, 0.7]}}, "backward": {"rev-vdW-DF2_zero_point_change_to_the_top_eV": -0.02, "rev-vdW-DF2_prefactor_over_the_top_at_300_°C_per_s": "5.9e+12", "log10_rate_constant_per_s": {"rev-vdW-DF2": [-0.6, 1.8, 3.4], "r²SCAN+rVV10": [-1.9, 0.7, 2.5], "optB88-vdW": [-0.6, 1.8, 3.4], "RPBE": [0.3, 2.5, 4.0], "range": [2.2, 1.8, 1.5], "range_without_RPBE": [1.3, 1.1, 0.9]}}}, "in_rev-vdW-DF2": {"apart": {"SiIN(CH3)2*": "Si to 2 Mo", "N(CH3)2*": "N to 2 Mo", "SiI*": "Si to 2 Mo and 1 Si"}, "along_the_path": {"before": {"eV_against_the_top_on_the_structures_mesh": -0.12, "parting_N5–Si10_Å": 2.0, "bonded": "N to 1 Si; Si to 2 Mo"}, "top": {"eV_against_the_top_on_the_structures_mesh": 0.0, "parting_N5–Si10_Å": 2.5, "bonded": "N to 1 Si; Si to 2 Mo"}, "after": {"eV_against_the_top_on_the_structures_mesh": -0.72, "parting_N5–Si10_Å": 4.21, "bonded": "N to 1 Si; Si to 2 Mo and 1 Si"}}, "at_the_top": {"bonds_to_the_slab_Å": {"N5–Si(s)": [1.91], "Si10–Mo(s)": [2.41, 2.54]}, "own_bonds_Å": {"C1–N5": 1.47, "N5–C6": 1.47, "Si10–I11": 2.5}, "bader_charge_e": -0.58, "bader_charges_e": {"C1": 0.29, "N5": -1.28, "C6": 0.29, "Si10": 0.49, "I11": -0.46}, "work_function_eV": {"clean": 4.92, "with_it": 4.34}, "d_band_centre_of_the_bonded_atoms_when_clean_eV": -0.32, "largest_move_of_a_slab_atom_Å": 0.28, "wavenumbers_cm-1": "133i 21 40 84 99 139 157 227 236 260 269 298 355 418 489 872 1009 1059 1102 1116 1190 1376 1398 1413 1421 1430 1439 2872 2889 2951 2958 2996 2996", "structure_Å": "C1 0.00 0.00 2.38; H2 0.02 -1.08 2.63; H3 0.21 0.58 3.29; H4 0.79 0.20 1.64; N5 -1.31 0.41 1.85; C6 -2.33 0.21 2.90; H7 -2.43 -0.86 3.15; H8 -2.05 0.77 3.81; H9 -3.31 0.58 2.56; Si10 -1.00 2.77 1.07; I11 -2.10 3.81 3.06; Si(s) -1.88 -0.30 0.17; Mo(s) 0.31 3.89 -0.78; Mo(s) -1.66 1.94 -1.09"}}, "run_times": ["a search for a fragment's poses with the learned potential PET-MAD (65 atoms): 425 s on 16 vCPUs (Intel Xeon).", "a search for a step's saddles with the learned potential PET-MAD (65 atoms): 1,832 s on 16 vCPUs (Intel Xeon).", "rev-vdW-DF2 search for a saddle and its ends in our DFT code, with the learned potential PET-MAD choosing the steps, 2 runs (65 atoms): 370 to 764 s each on 16 vCPUs (AMD EPYC).", "rev-vdW-DF2 relaxation of a slab in our DFT code (54 atoms): 20 s on 16 vCPUs (AMD EPYC).", "rev-vdW-DF2 single point on a slab in our DFT code, with a search for lower electronic states, 3 runs (54 to 65 atoms): 17 to 171 s each on 16 vCPUs (AMD EPYC, Intel Xeon).", "r²SCAN+rVV10 single point on a slab in our DFT code, with a search for lower electronic states, 2 runs (54 to 65 atoms): 51 to 226 s each on 16 vCPUs (AMD EPYC, Intel Xeon).", "optB88-vdW single point on a slab in our DFT code, with a search for lower electronic states, 2 runs (54 to 65 atoms): 34 to 41 s each on 16 vCPUs (AMD EPYC, Intel Xeon).", "RPBE single point on a slab in our DFT code, with a search for lower electronic states, 2 runs (54 to 65 atoms): 41 to 72 s each on 16 vCPUs (Intel Xeon).", "searches for saddles and their ends with a learned potential, and not DFT (65 atoms): 48 s on one shared H100.", "rev-vdW-DF2 force constants of an adsorbate by finite differences in our DFT code, 2 runs (65 atoms): 403 to 708 s each on 16 vCPUs (AMD EPYC, Intel Xeon)."]}